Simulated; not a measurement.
{"subject": "Segregation of Ti in place of Si to the coincidence interface of Si-terminated CoSi2(111) with Si-terminated 3C-SiC(111)", "series": ["Guests in place of Si at the coincidence interface of Si-terminated CoSi2(111) with Si-terminated 3C-SiC(111), in which the guest changes", "Ti in place of Si at the interfaces of CoSi2 (fluorite), in which the other material or the faces that meet changes"], "method": "Plane-wave PAW r²SCAN, at a cutoff of 510 eV, with no spin–orbit coupling, zero-point energy or entropy. The periodic cell has 212 sites and one guest for every 1.10 nm² of the interface, 11.3 Å from its images. Its size is fixed, and its second interface, whose atoms are held, is 12.5 Å away across the CoSi2. The learned potential PET-MAD proposed forms at the interface from 60 starts. r²SCAN relaxed 7 of those forms, mostly the likeliest to be lowest. The perfect crystal, in a cell of 96 sites, was searched likewise. Throughout, the perfect crystal included, the guest replaces one Si atom. It may prefer another sort of site, which isn't compared here. A guest beside a vacancy wasn't tried, and a large one may lie lower there. Nor was it tried on the sites of the SiC or inside that, where it may lie lower. Relaxations ran to 0.015 eV/Å, looser than the program's default, on 4 k-points with a Gaussian smearing of 0.25 eV. Each energy is a single point on 25 k-points, at a smearing of 0.15 eV, with a search for lower electronic states, extrapolated to no smearing. In those the program solves a few k-points and interpolates to the rest, which isn't its default, and the search's trials take a coarser mesh. The other cells' meshes are about as dense. The other methods are such single points on r²SCAN's lowest structures, scaled to their own volume of CoSi2: PBEsol (390 eV, lengths × 0.9993) and RPBE (390 eV, lengths × 1.0144). Neighbours are an element's atoms up to 1.25 times as far as its nearest. A segregation energy is a form's energy less that of the guest's lowest form in the perfect crystal, so a negative one means that the interface binds it. Whether the guest would dissolve or precipitate isn't tested.", "known_errors": "In our tests on 6 cases at interfaces, twice the area moved the lowest segregation energy by 0.04 eV on average (8% of the mean size, and at most 0.11 eV), and the change in the work of separation by 0.07 eV on average (8% of the mean size, and at most 0.18 eV). Harder searches on other potentials found a form over 0.05 eV lower, in the bulk or at the interface, in none of 20 random cases, and on the faces in 4 of 20. None of those tests had a compound wire or SiO2. ", "lab_check": "Too few measurements could be compared to pass or fail our segregation energies at interfaces. Against the only one, a loosely measured enthalpy at Al's interface with Al₂O₃, r²SCAN bound the guest too weakly, by 57% of the measured size.", "clean_interface": {"method": "r²SCAN", "surface_cells_of_wire_and_partner": [9, 13], "angle_between_their_shortest_lattice_vectors_deg": 13.9, "wire_strain_percent": 0, "partner_principal_strains_percent": [1.5, 1.5], "wire_thickness_A": 12.5, "partner_thickness_A": 10.2, "wire_atoms_in_a_full_layer": 27, "wire_atoms_added_at_the_interface": 0, "wires_outer_layers": [{"atoms": 27, "spacing_from_the_partners_first_layer_A": 2.81}], "pairs_across_the_interface": {"Co-C": {"shortest_A": 3.48}, "Co-Si": {"shortest_A": 2.53, "within_2.84_A": {"pairs_per_nm2": 5.4, "mean_A": 2.58}}, "Si-C": {"shortest_A": 2.94}, "Si-Si": {"shortest_A": 2.36, "within_2.66_A": {"pairs_per_nm2": 8.2, "mean_A": 2.46}}}, "a_layer_of_the_wire": "It has 3 planes, over which its values are means. The outermost plane is 2.18 Å from the partner's first layer.", "work_of_separation_J_m2": 2.98, "work_of_parting_one_layer_within_the_wire_J_m2": 3.09, "found_by": "learned potentials' searches over translations and the number of the wire's formula units, with the lowest forms relaxed in r²SCAN. The orientation and termination were chosen, and the interface was kept sharp."}, "in_the_perfect_crystal": [{"form": "in place of Si", "r²SCAN": {"site_without_the_guest": {"neighbours": "4 Co at a mean 2.30 Å and 6 Si at a mean 2.66 Å", "Voronoi_volume_A3": 13.5}, "guest_to_neighbours_A": {"Co": [2.34, 2.35, 2.35, 2.35], "Si": [2.69, 2.69, 2.69, 2.69, 2.69, 2.69]}, "guest_Voronoi_volume_A3": 14.1, "largest_move_of_the_host_A": 0.05, "guest_Bader_charge_e": 1.43}}], "at_the_interface": [{"form": "in place of Si, 2.3 Å from the plane", "such_places_per_nm2": 0.91, "r²SCAN": {"site_without_the_guest": {"neighbours": "4 Co at a mean 2.35 Å and 6 Si at a mean 2.64 Å", "Voronoi_volume_A3": 13.4}, "guest_to_neighbours_A": {"Co": [2.38, 2.38, 2.38, 2.46], "Si": [2.6, 2.6, 2.6, 2.74, 2.74, 2.74]}, "guest_Voronoi_volume_A3": 13.9, "largest_move_of_the_host_A": 0.08, "guest_Bader_charge_e": 1.42, "segregation_energy_eV": -0.67}}, {"form": "in place of Si, 0.8 Å from the plane", "such_places_per_nm2": 2.72, "r²SCAN": {"site_without_the_guest": {"neighbours": "3 Co at a mean 2.25 Å, 4 Si at a mean 2.55 Å and 2 C at a mean 3.29 Å", "Voronoi_volume_A3": 13.8}, "guest_off_that_site_A": 0.61, "guest_to_neighbours_A": {"Co": [2.26, 2.36, 2.42], "C": [2.42], "Si": [2.56, 2.63, 2.66, 2.8, 2.82, 2.84]}, "guest_Voronoi_volume_A3": 13.9, "largest_move_of_the_host_A": 0.45, "guest_Bader_charge_e": 1.28, "segregation_energy_eV": 0.03}}, {"form": "in place of Si, 2.5 Å from the plane", "such_places_per_nm2": 2.72, "r²SCAN": {"site_without_the_guest": {"neighbours": "4 Co at a mean 2.32 Å and 6 Si at a mean 2.61 Å", "Voronoi_volume_A3": 13.0}, "guest_to_neighbours_A": {"Co": [2.29, 2.31, 2.39, 2.47], "Si": [2.56, 2.56, 2.67, 2.68, 2.71, 2.71]}, "guest_Voronoi_volume_A3": 13.6, "largest_move_of_the_host_A": 0.14, "guest_Bader_charge_e": 1.42, "segregation_energy_eV": 0.17}}, {"form": "in place of Si, 2.5 Å from the plane", "such_places_per_nm2": 0.91, "r²SCAN": {"site_without_the_guest": {"neighbours": "4 Co at a mean 2.29 Å and 6 Si at a mean 2.60 Å", "Voronoi_volume_A3": 12.8}, "guest_to_neighbours_A": {"Co": [2.32, 2.36, 2.36, 2.36], "Si": [2.58, 2.58, 2.58, 2.69, 2.69, 2.7]}, "guest_Voronoi_volume_A3": 13.6, "largest_move_of_the_host_A": 0.11, "guest_Bader_charge_e": 1.43, "segregation_energy_eV": 0.25}}, {"form": "in place of Si, 2.5 Å from the plane", "such_places_per_nm2": 2.72, "r²SCAN": {"site_without_the_guest": {"neighbours": "4 Co at a mean 2.33 Å and 6 Si at a mean 2.60 Å", "Voronoi_volume_A3": 13.0}, "guest_to_neighbours_A": {"Co": [2.31, 2.33, 2.34, 2.48], "Si": [2.52, 2.61, 2.62, 2.67, 2.67, 2.73]}, "guest_Voronoi_volume_A3": 13.6, "largest_move_of_the_host_A": 0.12, "guest_Bader_charge_e": 1.42, "segregation_energy_eV": 0.37}}, {"form": "in place of Si, 2.5 Å from the plane (the tightest site)", "such_places_per_nm2": 0.91, "r²SCAN": {"site_without_the_guest": {"neighbours": "4 Co at a mean 2.31 Å and 6 Si at a mean 2.59 Å", "Voronoi_volume_A3": 12.8}, "guest_to_neighbours_A": {"Co": [2.33, 2.33, 2.34, 2.35], "Si": [2.58, 2.58, 2.58, 2.68, 2.68, 2.68]}, "guest_Voronoi_volume_A3": 13.4, "largest_move_of_the_host_A": 0.06, "guest_Bader_charge_e": 1.42, "segregation_energy_eV": 0.41}}, {"form": "in place of Si, 0.8 Å from the plane (the roomiest site)", "such_places_per_nm2": 2.72, "r²SCAN": {"site_without_the_guest": {"neighbours": "3 Co at a mean 2.28 Å and 4 Si at a mean 2.50 Å", "Voronoi_volume_A3": 14.6}, "guest_off_that_site_A": 0.96, "guest_to_neighbours_A": {"Co": [2.23, 2.51, 2.52], "Si": [2.48, 2.63, 2.73, 2.73, 2.99, 2.99], "C": [2.53]}, "guest_Voronoi_volume_A3": 14.7, "largest_move_of_the_host_A": 0.78, "guest_Bader_charge_e": 1.37, "segregation_energy_eV": 1.13}}], "lowest_form": {"segregation_energy_eV": {"r²SCAN": -0.67, "PBEsol": -0.57, "RPBE": -0.58}, "agreement": "The methods agree on the sign. In r²SCAN, PBEsol and RPBE the interface binds the guest. They span 0.10 eV, or 15% of the largest."}, "cohesion": {"method": "The cell is parted between its two materials by 13 Å of vacuum, with a dipole correction, and relaxed. The change in the work of separation is the guest's energy on the faces less that in its lowest form at the interface (Rice and Wang's measure), so a positive one strengthens it and a negative one embrittles it. This is ideal brittle parting, with no plasticity, and it matters only as far as the guest gathers there. r²SCAN relaxed 4 of the potential's forms on the faces. The two materials stay joined at the cell's second interface.", "lab_check": "This sort missed its lab check, of the sign of a guest's effect on adhesion. With the guest in the lowest form that counted on either face, r²SCAN (in some cases r²SCAN+rVV10) had the right sign in 12 of 13 cases where it lowers a measured adhesion, and in 6 of 11 where it raises one (3 of 11 before we found values on oxides' faces unsound, and stopped counting them). With the guest kept on the wire's face those were 9 of 13 and 9 of 11. Most of the measurements are loose, and a bare face can be far more reactive than a real one.", "doubts": ["Some of these results are doubtful; see the notes after them."], "with_the_guest_on_the_face_of_the_wire": {"form": "in place of Si, 2.9 Å beneath the outermost plane of the face of CoSi2", "r²SCAN": {"site_without_the_guest": {"neighbours": "4 Co at a mean 2.32 Å and 6 Si at a mean 2.66 Å", "Voronoi_volume_A3": 13.6}, "guest_to_neighbours_A": {"Co": [2.33, 2.36, 2.37, 2.39], "Si": [2.66, 2.67, 2.67, 2.72, 2.72, 2.72]}, "guest_Voronoi_volume_A3": 14.2, "largest_move_of_the_host_A": 0.06, "guest_Bader_charge_e": 1.43, "change_in_work_function_eV": -0.02, "segregation_energy_eV": -0.42}, "change_in_work_of_separation_eV_per_guest": {"r²SCAN": 0.25, "PBEsol": 0.2, "RPBE": 0.22}, "at_this_coverage": {"r²SCAN": {"J_m2": 0.04, "percent_of_the_clean_work": 1.2}}, "agreement": "The methods agree on the sign. In r²SCAN, PBEsol and RPBE it raises the work of this parting, which may not be the easiest. They span 0.05 eV, or 20% of the largest."}, "with_the_guest_on_the_face_of_the_other_material": "No form there counted, so there's no value, though that parting may be the easier one.", "notes_on_the_results": {"doubts": ["In r²SCAN, PBEsol and RPBE, on the faces, the cell without the guest is magnetic, and the guest can change its moments."]}}, "structure": {"about": "The lowest form at the interface, relaxed in r²SCAN, in Å, from the guest outwards. The interface is normal to z.", "cell": [[11.276, 0.0, 0.0], [-5.638, 9.765, 0.0], [0.0, 0.0, 22.622]], "atoms": "Ti 0.00 0.00 0.00; Co 0.18 2.24 0.80; Co -2.03 -0.96 0.80; Co 1.85 -1.27 0.80; Co 0.00 0.00 -2.46; Si -0.17 -2.30 1.21; Si 2.07 1.00 1.21; Si -1.91 1.29 1.21; Si -1.89 -1.05 -1.69; Si 0.04 2.16 -1.69; Si 1.85 -1.11 -1.69; Si 0.00 0.00 3.45; Si -1.92 -3.17 -0.24; Si -1.78 3.25 -0.24; Si 3.70 -0.08 -0.24; Si -3.82 0.01 -0.27; Si 1.90 -3.31 -0.27; Si 1.92 3.30 -0.27; Si -1.84 1.09 -3.34; Si -0.03 -2.14 -3.34; Si 1.87 1.05 -3.35; Co -0.04 -4.34 0.34; Co 3.77 2.14 0.34; Co -3.74 2.20 0.34; C 0.46 -1.72 3.99; C 1.26 1.26 3.99; C -1.72 0.46 3.99; Si 2.18 -2.14 3.23; Si -2.94 -0.82 3.23; Si 0.76 2.96 3.23; Co -1.84 3.27 -2.51; Co -1.91 -3.23 -2.51; Co 3.75 -0.04 -2.51; Si 0.08 4.38 1.11; Si -3.84 -2.12 1.11; Si 3.76 -2.26 1.11; Co -3.76 -0.01 -2.56; Co 1.88 3.26 -2.56; Co 1.89 -3.25 -2.56; Si -0.81 -3.01 3.37; Si -2.20 2.21 3.37; Si 3.01 0.80 3.37; Si -3.74 2.18 -1.87; Si -0.01 -4.34 -1.87; Si 3.76 2.15 -1.87; Si 0.00 0.00 -4.81; C -2.58 -2.57 3.91; C 3.51 -0.95 3.91; C -0.93 3.52 3.91; Si 0.01 4.33 -3.33; Si 3.75 -2.18 -3.33; Si -3.76 -2.16 -3.33; Co 5.56 -1.13 0.68; Si -5.60 1.13 1.05; Co 3.84 -4.39 0.68; Si -3.82 4.35 1.05; Si 5.64 -1.09 -1.74; Si 3.77 -4.34 -1.74; Si 1.90 3.16 -4.85; Si -3.69 0.06 -4.85; Si 1.79 -3.22 -4.85; Co -1.81 1.19 -5.70; Co 1.93 0.97 -5.70; Co -0.13 -2.16 -5.70; Si -1.92 3.27 -4.79; Si 3.79 0.03 -4.79; Si -1.87 -3.29 -4.79; C 2.58 -3.94 3.89; C -4.70 -0.26 3.89; C 2.12 4.20 3.89; Si 0.45 -1.74 5.87; Si 1.28 1.27 5.87; Si -1.74 0.48 5.87; C -0.41 -4.76 3.96; C 4.33 2.02 3.96; C -3.92 2.74 3.96; Si 5.26 -1.46 3.18; Si -5.21 1.49 3.35; Si 5.64 -3.25 -0.29; Si -5.64 3.26 -0.33; Si -3.74 4.34 -3.34; Si -5.65 1.07 -3.34; C 1.76 -0.48 6.45; C -1.30 -1.28 6.45; C -0.46 1.77 6.45; Si -1.93 -0.94 -6.48; Si 0.16 2.14 -6.48; Si 1.77 -1.21 -6.48; Si -2.60 -2.53 5.81; Si 3.49 -0.99 5.81; Si -0.89 3.52 5.81; Si 4.28 -4.48 3.18; Co 5.64 -3.26 -2.54; Co -5.64 3.25 -2.60; Si -4.32 4.51 3.35; Co -0.04 4.30 -5.65; Co 3.74 -2.12 -5.65; Co -3.71 -2.19 -5.65; C 0.88 -3.50 6.46; C -3.47 0.99 6.46; C 2.59 2.52 6.46; Si 2.61 -3.98 5.80; Si -4.75 -0.27 5.80; Si 2.14 4.25 5.80; C 5.64 -3.25 3.83; Si -0.42 -4.76 5.85; Si -3.91 2.75 5.85; Si 4.33 2.01 5.85; Si -3.73 2.17 -6.50; Si -0.02 -4.31 -6.50; Si 3.74 2.14 -6.50; C 3.92 -2.74 6.41; C -4.34 -2.02 6.41; C 0.42 4.77 6.41; C 4.78 0.26 6.44; C -2.17 -4.27 6.44; C -2.61 4.02 6.44; Co -5.61 1.12 -5.67; Si 5.64 -3.26 -4.79; Co -3.81 4.34 -5.67; Si -5.64 3.25 -4.87; Si 2.00 0.77 -7.96; Si -0.33 -2.12 -7.96; Si -1.67 1.35 -7.96; Si 3.71 -4.30 -6.11; Si 5.69 -1.07 -6.11; Si 1.76 -0.48 8.33; Si -1.29 -1.28 8.33; Si -0.46 1.76 8.33; Co 7.52 -4.25 0.67; Si 5.64 -3.25 5.75; Si -7.50 4.29 1.05; Si 7.52 -4.34 -1.74; C 0.00 0.00 8.87; Si 7.38 -3.82 3.18; Si -7.38 3.77 3.35; Si 0.25 4.25 -7.92; Si -3.81 -1.90 -7.92; Si 3.55 -2.35 -7.92; Si 0.90 -3.50 8.35; Si 2.58 2.53 8.35; Si -3.48 0.97 8.35; Co 0.56 2.13 -8.88; Co 1.57 -1.55 -8.88; Co -2.12 -0.58 -8.88; C -5.64 3.26 6.46; Si -7.52 4.35 -3.34; Si 0.00 0.00 -9.45; C 2.20 -2.22 8.94; C 0.82 3.01 8.94; C -3.02 -0.79 8.94; C 3.02 0.80 8.98; C -2.20 2.22 8.98; C -0.82 -3.01 8.98; Si 3.92 -2.74 8.32; Si -4.34 -2.02 8.32; Si 0.42 4.76 8.32; Si 4.76 0.25 8.35; Si -2.16 -4.25 8.35; Si -2.60 4.00 8.35; Si -3.84 4.28 -7.94; Si -5.66 1.18 -7.94; Co -0.06 -4.26 -8.93; Co 3.72 2.08 -8.93; Co -3.66 2.18 -8.93; Co 5.39 -1.12 -8.26; Si -1.45 3.33 -9.38; Si -2.16 -2.92 -9.38; Si 3.61 -0.41 -9.38; Co 3.91 -4.54 -8.26; Co -7.50 4.30 -5.67; Si 2.08 3.74 -9.43; Si -4.28 -0.08 -9.43; Si 2.20 -3.67 -9.43; C 5.22 -1.50 8.95; C -5.22 1.50 8.96; Si -5.64 3.26 8.34; Si 7.51 -4.40 -6.11; Si 0.00 0.00 10.72; C 4.33 -4.50 8.95; C -4.33 4.50 8.96; Si 0.76 2.98 10.84; Si 2.20 -2.15 10.84; Si -2.96 -0.83 10.84; Si 5.64 -3.26 -9.20; C 1.18 1.27 -11.16; C 0.51 -1.65 -11.16; C -1.69 0.39 -11.16; Si 2.99 0.85 10.90; Si -0.76 -3.02 10.90; Si -2.24 2.17 10.90; Si -5.64 3.25 -9.55; Si -7.42 4.31 -7.94; C 3.52 -0.88 -11.20; C -1.00 3.49 -11.20; C -2.53 -2.61 -11.20; Co 7.61 -4.11 -8.26; C 4.35 2.07 -11.10; C -0.38 -4.80 -11.10; C -3.97 2.73 -11.10; Si -5.22 1.49 10.84; Si 5.24 -1.48 10.86; C 2.13 4.20 -11.24; C 2.57 -3.94 -11.24; C -4.70 -0.26 -11.24; C 7.37 -3.77 8.95; C -7.37 3.77 8.96; Si -4.32 4.50 10.84; Si 4.30 -4.49 10.86; C 5.64 -3.26 -11.12; Si -7.38 3.78 10.84; Si 7.37 -3.80 10.86"}, "run_times": ["relaxations with the learned potential PET-MAD, which propose the guest's sites, 3 runs (96 to 212 atoms): 52 to 587 s each on 16 vCPUs (AMD EPYC, Intel Xeon).", "r²SCAN relaxation, 13 runs (96 to 212 atoms): 70 to 1,038 s each on 8 vCPUs (AMD EPYC, Intel Xeon).", "r²SCAN single point, with a search for lower electronic states, in the DFT code, 2 runs (96 atoms): 477 to 565 s each on 8 vCPUs (AMD EPYC).", "PBEsol stresses of the perfect crystal, for its lattice, in the DFT code (3 atoms): 6 s on 16 vCPUs (AMD EPYC).", "PBEsol single point, with a search for lower electronic states, in the DFT code, 2 runs (96 atoms): 176 to 286 s each on 8 vCPUs (AMD EPYC, Intel Xeon).", "RPBE stresses of the perfect crystal, for its lattice, in the DFT code (3 atoms): 6 s on 16 vCPUs (AMD EPYC).", "RPBE single point, with a search for lower electronic states, in the DFT code, 2 runs (96 atoms): 163 to 330 s each on 8 vCPUs (AMD EPYC, Intel Xeon).", "r²SCAN single point, with a search for lower electronic states, in the DFT code, 8 runs (212 atoms): 862 to 1,329 s each on 16 vCPUs (AMD EPYC, Intel Xeon).", "PBEsol single point, with a search for lower electronic states, in the DFT code, 3 runs (212 atoms): 21 to 24 s each on one H100.", "PBEsol single point, with a search for lower electronic states, in the DFT code (212 atoms): 337 s on 16 vCPUs (AMD EPYC).", "RPBE single point, with a search for lower electronic states, in the DFT code, 3 runs (212 atoms): 25 to 27 s each on one H100.", "RPBE single point, with a search for lower electronic states, in the DFT code (212 atoms): 403 s on 16 vCPUs (AMD EPYC).", "r²SCAN relaxation (212 atoms): 798 s on 16 vCPUs (AMD EPYC).", "r²SCAN relaxation, 8 runs (212 atoms): 19 to 30 s each on one H100.", "r²SCAN single point, with a search for lower electronic states, in the DFT code, 2 runs (212 atoms): 37 to 103 s each on one H200.", "r²SCAN relaxation (212 atoms): 20 s on one H200.", "r²SCAN single point, with a search for lower electronic states, in the DFT code, 6 runs (212 atoms): 36 to 52 s each on one H100.", "PBEsol single point, with a search for lower electronic states, in the DFT code (212 atoms): 22 s on one H200.", "RPBE single point, with a search for lower electronic states, in the DFT code (212 atoms): 21 s on one H200."]}